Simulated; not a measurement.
{"formula": "Bi2MnTe4", "space_group": "R-3m", "property": "the optical frequencies, with the atoms that move in each", "method": {"name": "lattice dynamics at Γ, starting from the crystal as relaxed in PBE+D3", "program": "our DFT code", "run_in": "PBE+D3", "as_run": ["Our DFT code calculated the vibrations at Γ by perturbation theory in PBE+D3, for the relaxed crystal, in its magnetic order and averaged over that order's domains."], "in_general": "The harmonic frequencies at the zone centre of the primitive cell are calculated in the ground state's own method and magnetic order, for a metal or an insulator. They leave out the longitudinal shift, anharmonicity and the rest of the zone, so they can't show that a crystal is stable. Against 15 or more crystals' measurements, r²SCAN's and HSE06's highest frequency was typically 2 or 3% off, more if soft. Our DFT code gives the force constants, or VASP the forces on displaced atoms, from which our own scripts take them. The scripts impose the crystal's symmetry and the acoustic sum rule, and find the modes."}, "notes": ["Our DFT code calculated the vibrations at Γ by perturbation theory in PBE+D3, for the relaxed crystal, in its magnetic order and averaged over that order's domains."], "caution": "Some of these results are doubtful; see the notes after them.", "structure": {"cell": {"a": 4.277, "c": 40.335}, "sites": [["Bi", "6c", 0, 0, 0.4229], ["Mn", "3a", 0, 0, 0], ["Te", "6c", 0, 0, 0.1334], ["Te", "6c", 0, 0, 0.2967]], "relaxed_in": "PBE+D3", "starting_structure": "a measured one from the Crystallography Open Database"}, "values": {"lowest_optical_vibration_at_Γ_in_cm⁻¹": 32, "highest_vibration_at_Γ_without_the_longitudinal_shift_in_cm⁻¹": 151}, "notes_on_the_results": {"notes": ["Optical vibrations at Γ in cm⁻¹, each with the element that has the largest share of its kinetic energy: 32 (×2, 69% Bi), 50 (54% Bi), 57 (×2, 57% Te), 80 (×2, 90% Te), 83 (81% Te), 97 (×2, 65% Te), 110 (×2, 80% Te), 117 (100% Te), 130 (54% Mn), 133 (×2, 71% Mn), 149 (54% Te), 151 (35% Mn). In a polar crystal these are the transverse frequencies.", "Each element's frequency in cm⁻¹, if one of its atoms moved in every primitive cell, all in step, with the other atoms held, as a root mean square over sites and directions: Bi 78, Mn 123 and Te 92. The root mean square of all the frequencies at Γ, with the three acoustic ones as zero, is 94 cm⁻¹."], "on_the_method": {"caveats": ["D3's coefficients change steeply with this crystal's size, which may have given it a false cell, energy, modulus or magnetic order."]}}, "run_times": {"this_calculation": ["Our DFT code, PBE+D3 DFPT Γ-point phonons with their ground state (14 atoms, 96 k-points, spin-polarised): 1.7 h on 16 vCPUs (Intel Xeon).", "Our DFT code, PBE+D3 DFPT Γ-point phonons with their ground state (14 atoms, 360 k-points, spin-polarised): 3.0 h on 32 vCPUs (Intel Xeon).", "Together these used 123 vCPU-hours."]}}